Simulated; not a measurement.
{"formula": "Bi12GeO20", "space_group": "I23", "property": "band gap under pressure", "method": {"name": "r²SCAN, from cells of slightly less and more volume with the shape and atoms relaxed, at 0 K", "program": "dft", "known_error": "In our tests of r²SCAN on nine mostly stiff crystals without moments, the gap's dE/d ln V was on average 1.0 eV from the measured one and its dE/dP 7 meV per GPa, though a soft crystal's error per GPa can be many times that."}, "notes": ["The slopes leave out spin–orbit coupling, which can change them.", "The remaining notes are on the crystal's structure and ground state.", "With spin–orbit coupling a gap in r²SCAN is usually too narrow, so it needn't be nearer the real one than the gap without."], "caution": "Some of these results are doubtful; see the notes after them.", "values": {"gap_slope_with_pressure_meV_per_GPa": -21.0, "gap_slope_with_log_volume_eV": 1.31, "least_direct_gap_slope_with_log_volume_eV": 0.74, "hydrostatic_bulk_modulus_GPa": 62.6}, "measured": ["Measured: bulk modulus 63.3 GPa."], "structure": {"cell": {"a": 10.191}, "sites": [["Bi", "24f", 0.0165, 0.1762, 0.6813], ["Ge", "2a", 0, 0, 0], ["O", "8c", 0.1003, 0.1003, 0.1003], ["O", "8c", 0.3049, 0.3049, 0.3049], ["O", "24f", 0.0127, 0.3663, 0.2515]], "relaxed_in": "r²SCAN", "starting_structure": "a measured one from the Crystallography Open Database"}, "ground_state": {"method": "r²SCAN", "program": "dft", "energy_above_hull_meV_per_atom": 0, "band_gap_eV": 2.94, "band_gap_with_spin_orbit_eV": 2.62, "magnetic_order": "none"}, "notes_on_the_results": {"notes": ["With 2% less and more volume (steps of 0.02 in ln V), and the shape and atoms relaxed, the pressure changes by +1.32 and −1.18 GPa, which is a bulk modulus of 62.6 GPa.", "The r²SCAN gap changes by −27 meV when squeezed and by +25 meV when stretched, so dE/d ln V is 1.31 eV and dE/dP is −21.0 meV per GPa.", "The least direct gap changes by −18 meV when squeezed and by +11 meV when stretched, so its dE/d ln V is 0.74 eV and its dE/dP is −11.9 meV per GPa. The two sides differ, so that slope is rough.", "A slope of under 1 eV in the volume is within the method's error, so even its sign is unsure.", "The remaining notes are on the crystal's structure and ground state.", "The ground state's band edges weren't searched for again with spin–orbit coupling, so its gap with that may be too wide.", "Without spin–orbit coupling, a wide gap in r²SCAN of an oxide of Bi is typically within about 10% of the measured edge of absorption."]}, "run_times": {"this_property": ["r²SCAN relaxation in a fixed cell, 3 runs (33 atoms, 5×5×5 k-mesh): from 57 s (1 step) to 1.7 min (7 steps) on 16 vCPUs (AMD EPYC), summing to 4.3 min.", "r²SCAN single point with band energies (33 atoms, 3×3×3 k-mesh, bands at 9 k-points): 54 s on 4 vCPUs (Intel Xeon).", "r²SCAN single point with band energies, 2 runs (33 atoms, 3×3×3 k-mesh, bands at 9 k-points): 10 to 11 s each on 16 vCPUs (AMD EPYC).", "Together these used 78 vCPU-minutes."]}}